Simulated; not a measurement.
{"reaction": "La(dmp)3 → La(dmp)2 + dmp", "what": "Loss of dmp from tris(3-dimethylaminopropyl)lanthanum as a radical, in the gas", "ligands": {"dmp": "3-dimethylaminopropyl"}, "about": "Each species is calculated as one uncharged molecule in vacuum, in its lowest form found, whatever its form in a real solid, liquid or vapour. Molecules are chosen to fill series, and some have never been made.", "series": ["Loss of dmp from M(dmp)3 as a radical, in the gas", "Loss of X from LaX3 as a radical, in the gas"], "method": {"program": "The DFT code, in Gaussian basis sets, with all electrons and scalar relativity (X2C).", "structures": "Shapes, conformers and spins were searched with the learned potential OrbMol-v2. The lowest few of each spin were then relaxed in PBE0-D3(BJ), which also gave the harmonic vibrations. That used x2c-TZVPPall on C and H, and the energies' basis on other atoms.", "energies": "Single points on those structures, each with a search for lower electronic states, in x2c-TZVPPall (quadruple zeta from K on) with added diffuse functions, and with no counterpoise correction. Open shells are unrestricted, and so is a singlet where that lowers it. Each species has the spin that is lowest in ωB97M-V, which is the main method. ωB97M(2) is a double hybrid. Its second-order term can fail badly for a partly filled d shell, above all in the first row.", "thermal_terms": "An ideal gas at 1 bar, of rigid rotors with PBE0-D3(BJ)'s unscaled harmonic vibrations. The entropy of modes under about 100 cm⁻¹ is damped by Grimme's formula. Only one conformer counts, so entropies and free energies of floppy molecules are rough. All the methods share these terms, and the spin–orbit shift.", "charges_and_bond_orders": "Intrinsic charges and spin populations come from the DFT code's own form of intrinsic atomic orbitals, and bond orders are Wiberg–Mayer indices in similar orbitals.", "spin_orbit_coupling": "Its shift is that of self-consistent two-component PBE0, in a triple-zeta basis with spin–orbit core potentials on heavy atoms. A light degenerate radical has its first-order lowering instead, and a free F, Cl or Br atom has its hydride's shift plus that lowering (an atom's from the DFT code's built-in PBE atom)."}, "check_against_measurements": "This reaction counts as unchecked, as the check had too few cases like it. On 30 measured transition metals' bond enthalpies (nearly all to F, Cl or methyl, and none of them to Zr or Hf), ωB97M-V is off by a mean of 18 kJ/mol (4.8%), and passes the marks that were set beforehand.", "check_of_the_search": "Of 139 random reactions that were searched again, with 2.5 times the effort and other random starts, 0 of 263 species and 2 of 32 saddles came out over 4 kJ/mol lower. The largest fall in a barrier was 41 kJ/mol (13%). The reaction enthalpies moved by a mean of 0.1 kJ/mol (0.04%). That leaves out 1 whose repeat hadn't ended.", "doubts": ["Some of these results are doubtful; see the notes after them."], "products_less_reactants": {"enthalpy_at_298_K_kJ_per_mol": {"ωB97M-V": 337.2, "PBE0-D3(BJ)": 302.3, "r²SCAN-D4": 286.2, "ωB97M(2)": 323.9}, "agreement": "The 4 values agree on its sign. They span 51 kJ/mol, or 15% of ωB97M-V's.", "its_parts_kJ_per_mol": {"ωB97M-V electronic energy": 344.9, "spin–orbit shift": -0.2, "PBE0-D3(BJ) zero-point energy": -9.0, "heating to 298 K": 1.5}, "PBE0-D3(BJ)_entropy_at_298_K_J_per_mol_K": 230, "ωB97M-V_Gibbs_energy_at_1_bar_kJ_per_mol": {"298 K": 269, "500 K": 221, "700 K": 173}, "D3(BJ)_dispersion's_part_of_PBE0's_value_kJ_per_mol": 36.7}, "the_broken_bond_in_PBE0-D3(BJ)": {"ligand": "dmp", "binds": "by 2 of its 2 possible donor atoms", "distances_Å": {"La–C": 2.576, "La–N": 2.864}, "sum_of_those_bonds'_orders": 0.9, "ligand's_intrinsic_charge_e": -0.39, "ligand's_Bader_charge_e": -0.67, "electronic_energy_to_part_the_unrelaxed_fragments_kJ_per_mol": 369, "their_relaxation_afterwards_kJ_per_mol": {"the rest": -7, "the ligand": -52}}, "ceilings_on_the_rate": {"method": "A rough ceiling, as no path was searched: the equilibrium constant, times the rate at which the two products would rejoin if every collision of hard spheres 5 Å across did so, and at most kT/h. A barrier to rejoining, a change of spin or the need to line up makes the real rate lower, perhaps by powers of ten. It's the forward rate alone, in the high-pressure limit, so a small molecule at a reactor's pressure can be far slower, and a surface far faster. The rates aren't checked against measurements, and an error of 10 kJ/mol changes one 8-fold at 300 °C. The methods share their entropies, whose error can be tenfold too, and isn't in the spread.", "200 °C": {"log10_of_the_rate_per_s": {"ωB97M-V": -15.4, "PBE0-D3(BJ)": -11.5, "r²SCAN-D4": -9.8, "ωB97M(2)": -13.9}, "spread_across_methods_in_powers_of_ten": 5.6, "in_ωB97M-V": {"set_by": "the products' parting", "ΔH_kJ_per_mol": 336, "log10_of_the_prefactor_of_exp(−ΔH/RT)_per_s": 21.7}}, "300 °C": {"log10_of_the_rate_per_s": {"ωB97M-V": -8.9, "PBE0-D3(BJ)": -5.7, "r²SCAN-D4": -4.2, "ωB97M(2)": -7.7}, "spread_across_methods_in_powers_of_ten": 4.6, "in_ωB97M-V": {"set_by": "the products' parting", "ΔH_kJ_per_mol": 335, "log10_of_the_prefactor_of_exp(−ΔH/RT)_per_s": 21.6}}, "400 °C": {"log10_of_the_rate_per_s": {"ωB97M-V": -4.3, "PBE0-D3(BJ)": -1.6, "r²SCAN-D4": -0.4, "ωB97M(2)": -3.3}, "spread_across_methods_in_powers_of_ten": 4.0, "in_ωB97M-V": {"set_by": "the products' parting", "ΔH_kJ_per_mol": 333, "log10_of_the_prefactor_of_exp(−ΔH/RT)_per_s": 21.5}}}, "species": [{"species": "La(dmp)3", "name": "tris(3-dimethylaminopropyl)lanthanum", "formula": "C15H36LaN3", "spin": "singlet", "starts_relaxed": {"by the learned potential": 32, "by DFT, until clearly higher": 2}, "in_PBE0-D3(BJ)": {"bonds_to_the_centre": [{"ligand": "dmp", "count": 1, "binds": "by 2 of its 2 possible donor atoms", "distances_Å": {"La–C": 2.579, "La–N": 2.712}, "sum_of_those_bonds'_orders": 0.97, "ligand's_intrinsic_charge_e": -0.35}, {"ligand": "dmp", "count": 1, "binds": "by 2 of its 2 possible donor atoms", "distances_Å": {"La–C": 2.576, "La–N": 2.864}, "sum_of_those_bonds'_orders": 0.9, "ligand's_intrinsic_charge_e": -0.39}, {"ligand": "dmp", "count": 1, "binds": "by 2 of its 2 possible donor atoms", "distances_Å": {"La–C": 2.573, "La–N": 2.77}, "sum_of_those_bonds'_orders": 0.94, "ligand's_intrinsic_charge_e": -0.36}], "angles_degrees": {"C–La–C": [108, 136], "C–La–N": [66, 68, 69, 88, 89, 93, 99, 117, 151], "N–La–N": [89, 120, 148]}, "centre's_charge_e": {"intrinsic": 1.1, "Bader": 1.97}, "dipole_moment_D": 3.09, "highest_filled_level_eV": -4.58, "orbital_gap_eV": 4.22, "zero_point_energy_kJ_per_mol": 1303.1, "entropy_at_298_K_J_per_mol_K": 720, "strongest_harmonic_infrared_bands_[cm⁻¹,km/mol]": [[870, 187], [1001, 96], [2971, 524], [2983, 382], [3019, 138]], "atoms_Å": "La 0.000 0.000 0.000; C 0.574 2.510 -0.151; C 2.022 2.809 -0.520; C 2.633 1.712 -1.379; N 2.577 0.384 -0.752; C 3.010 -0.641 -1.691; C 3.402 0.330 0.446; H -0.057 2.709 -1.040; H 0.225 3.223 0.607; H 2.625 2.933 0.387; H 2.163 3.748 -1.077; H 2.073 1.641 -2.317; H 3.677 1.948 -1.645; H 2.922 -1.625 -1.228; H 4.056 -0.492 -1.996; H 2.378 -0.620 -2.579; H 3.049 1.052 1.181; H 4.454 0.559 0.218; H 3.341 -0.666 0.884; C 0.763 -1.994 1.442; C 0.563 -1.943 2.948; C -0.674 -1.155 3.342; N -0.725 0.195 2.764; C -1.920 0.879 3.221; C 0.446 0.971 3.145; H 1.725 -2.472 1.209; H 0.005 -2.680 1.012; H 0.457 -2.929 3.427; H 1.438 -1.494 3.431; H -1.567 -1.684 2.990; H -0.756 -1.084 4.440; H -1.925 1.003 4.315; H -1.982 1.870 2.768; H -2.808 0.308 2.949; H 1.347 0.508 2.742; H 0.554 1.030 4.239; H 0.366 1.979 2.739; C -0.454 -0.869 -2.379; C -1.925 -1.040 -2.724; C -2.773 0.064 -2.122; N -2.688 0.142 -0.654; C -3.339 1.359 -0.196; C -3.302 -1.020 -0.031; H -0.034 -0.061 -3.007; H 0.107 -1.773 -2.651; H -2.289 -2.012 -2.370; H -2.145 -1.041 -3.803; H -2.418 1.026 -2.506; H -3.832 -0.030 -2.416; H -3.303 1.421 0.891; H -4.394 1.397 -0.506; H -2.827 2.230 -0.609; H -2.781 -1.930 -0.326; H -4.361 -1.123 -0.313; H -3.247 -0.931 1.055"}}, {"species": "La(dmp)2", "name": "bis(3-dimethylaminopropyl)lanthanum", "formula": "C10H24LaN2", "spin": "doublet", "⟨S²⟩_in_ωB97M-V": 0.751, "starts_relaxed": {"by the learned potential": 32, "by DFT, until clearly higher": 3}, "in_PBE0-D3(BJ)": {"bonds_to_the_centre": [{"ligand": "dmp", "count": 1, "binds": "by 2 of its 2 possible donor atoms", "distances_Å": {"La–C": 2.525, "La–N": 2.684}, "sum_of_those_bonds'_orders": 1.04, "ligand's_intrinsic_charge_e": -0.32}, {"ligand": "dmp", "count": 1, "binds": "by 2 of its 2 possible donor atoms", "distances_Å": {"La–C": 2.497, "La–N": 2.678}, "sum_of_those_bonds'_orders": 1.1, "ligand's_intrinsic_charge_e": -0.28}], "angles_degrees": {"C–La–C": [125], "C–La–N": [70, 86, 105], "N–La–N": [148]}, "centre's_charge_e": {"intrinsic": 0.6, "Bader": 1.3}, "centre's_intrinsic_spin_population": 0.94, "dipole_moment_D": 3.14, "highest_filled_level_eV": -2.56, "orbital_gap_eV": 1.94, "zero_point_energy_kJ_per_mol": 867.5, "entropy_at_298_K_J_per_mol_K": 580, "strongest_harmonic_infrared_bands_[cm⁻¹,km/mol]": [[874, 101], [1464, 87], [1494, 135], [2969, 110], [2992, 573]], "atoms_Å": "La 0.000 0.000 0.000; C 1.159 0.616 -2.157; C 2.668 0.663 -1.936; C 3.019 1.491 -0.712; N 2.459 0.936 0.531; C 2.444 1.937 1.589; C 3.200 -0.238 0.972; H 0.818 1.604 -2.503; H 0.919 -0.089 -2.968; H 3.230 1.089 -2.779; H 3.072 -0.350 -1.818; H 4.107 1.617 -0.597; H 2.590 2.490 -0.835; H 3.457 2.290 1.827; H 2.010 1.515 2.499; H 1.838 2.790 1.282; H 4.240 0.015 1.223; H 3.212 -1.000 0.191; H 2.727 -0.673 1.856; C -1.559 1.499 1.249; C -2.898 1.746 0.566; C -3.292 0.584 -0.330; N -2.286 0.294 -1.365; C -2.183 1.384 -2.326; C -2.616 -0.946 -2.054; H -1.713 0.798 2.095; H -1.176 2.422 1.699; H -2.855 2.664 -0.029; H -3.731 1.901 1.266; H -4.269 0.754 -0.810; H -3.391 -0.320 0.281; H -1.817 2.286 -1.837; H -1.477 1.114 -3.109; H -3.160 1.601 -2.782; H -3.594 -0.884 -2.553; H -2.641 -1.774 -1.341; H -1.858 -1.164 -2.809"}}, {"species": "dmp", "name": "3-dimethylaminopropyl radical", "formula": "C5H12N", "smiles": "[CH2]CCN(C)C", "spin": "doublet", "⟨S²⟩_in_ωB97M-V": 0.753}], "notes_on_the_results": {"doubts": ["Without the double hybrid the functionals' values of the reaction energy still span 51 kJ/mol, and no CCSD(T) decides between them."]}, "run_times": ["search over shapes, conformers and spins, with the learned potential OrbMol-v2, 3 runs (18 to 55 atoms): 28 to 756 s each on 4 vCPUs (AMD EPYC).", "PBE0-D3(BJ) relaxations and vibrations, in the DFT code (55 atoms): 1,113 s on 32 vCPUs (Intel Xeon).", "single points in four functionals, with PBE0's charges and bond orders, in the DFT code (55 atoms): 526 s on 32 vCPUs (Intel Xeon).", "PBE0-D3(BJ) relaxations and vibrations, in the DFT code (37 atoms): 2,581 s on 16 vCPUs (AMD EPYC).", "single points in four functionals, with PBE0's charges and bond orders, in the DFT code (37 atoms): 1,793 s on 16 vCPUs (Intel Xeon).", "PBE0-D3(BJ) relaxations and vibrations, in the DFT code (18 atoms): 72 s on 8 vCPUs (AMD EPYC).", "single points in four functionals, with PBE0's charges and bond orders, in the DFT code (18 atoms): 45 s on 8 vCPUs (AMD EPYC).", "PBE0 single points without and with spin–orbit coupling, in the DFT code, 2 runs (37 to 55 atoms): 90 to 390 s each on 16 vCPUs (AMD EPYC, Intel Xeon).", "PBE0 single points without and with spin–orbit coupling, in the DFT code (18 atoms): 68 s on 4 vCPUs (AMD EPYC).", "PBE0-D3(BJ) single points of the two unrelaxed fragments, in the DFT code (37 atoms): 95 s on 16 vCPUs (AMD EPYC)."]}